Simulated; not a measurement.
{"formula": "Nb3Ru2", "space_group": "P4/mmm", "property": "relaxed structure and formation energy", "method": {"name": "r²SCAN", "program": "dft", "known_error": "On alloys and other crystals with few anions or none in our tests, it missed measured formation enthalpies by 0.05 eV per atom and volumes by 1.5% on average. Its competing phases and elements may have used any of our builds. Put on one zero, their energies agreed within 0.13 meV per atom in nine of ten, but about one magnetic run in fifty ended in another state."}, "notes": ["A learned potential took the relaxation's first steps, and DFT finished it. No distortion of lower symmetry was looked for, except any that an order of spins or orbitals brings, so the crystal may be unstable against one.", "The hull is built from a list of measured and predicted phases of these elements, in the same method. Most of those were relaxed by a learned potential and then loosely by DFT, which in a few left the potential's cell as it was.", "In our tests the cohesive energies of 22 transition metals missed by 0.4 eV per atom on average, and a compound carries its elements' errors in proportion.", "The states at the Fermi level are averaged over about 0.1 eV.", "A label such as Nb1 counts that element's sites, in the structure's order.", "The formation energy is relative to bcc Nb and hcp Ru.", "The calculation leaves out spin–orbit coupling, which is strong on Ru, and can change or remove the moments, and with them the order and any gap."], "caution": "Some of these results are doubtful; see the notes after them.", "structure": {"cell": {"a": 3.21, "c": 15.743}, "sites": [["Nb", "1a", 0, 0, 0], ["Nb", "1d", 0.5, 0.5, 0.5], ["Nb", "2g", 0, 0, 0.1959], ["Nb", "2g", 0, 0, 0.3968], ["Ru", "2h", 0.5, 0.5, 0.0976], ["Ru", "2h", 0.5, 0.5, 0.292]], "relaxed_in": "r²SCAN", "before_relaxation": {"source": "a guess, made by putting other elements into another crystal's structure, and relaxing or resizing it with learned potentials", "space_group": "P4/mmm", "cell": {"a": 3.202, "c": 15.896}, "sites": [["Nb", "1a", 0, 0, 0], ["Nb", "1d", 0.5, 0.5, 0.5], ["Nb", "2g", 0, 0, 0.1956], ["Nb", "2g", 0, 0, 0.3967], ["Ru", "2h", 0.5, 0.5, 0.0987], ["Ru", "2h", 0.5, 0.5, 0.2928]]}}, "values": {"formation_energy_eV_per_atom": -0.214, "energy_above_hull_meV_per_atom": 74, "cohesive_energy_eV_per_atom": 6.59, "band_gap_eV": 0.0, "states_at_fermi_level_per_eV_per_atom": 0.99, "unenhanced_sommerfeld_coefficient_mJ_per_K2_per_mol_of_atoms": 2.34, "density_g_per_cm3": 9.85, "volume_Å3_per_atom": 16.22, "magnetic_order": "antiferromagnetic", "kind_of_order_is_decided_in_this_method": false, "net_moment_μB_per_formula_unit": 0.0, "dimensions_of_bonding": 3, "is_polar": false, "nearest_neighbours_Å": {"Nb–Ru": 2.73, "Nb–Nb": 2.79}, "neighbours": {"Nb1": "8 Ru at 2.74 Å and 6 Nb (2 at 3.08 and 4 at 3.21 Å)", "Nb2": "12 Nb (8 at 2.79 and 4 at 3.21 Å) and 2 Ru at 3.27 Å", "Nb3": "8 Ru (4 at 2.73 and 4 at 2.75 Å) and 6 Nb (1 at 3.08, 1 at 3.16 and 4 at 3.21 Å)", "Nb4": "10 Nb (4 at 2.79 and 6 at 3.16 to 3.25 Å) and 4 Ru at 2.81 Å", "Ru1": "8 Nb (4 at 2.74 and 4 at 2.75 Å) and 6 Ru (1 at 3.06, 1 at 3.07 and 4 at 3.21 Å)", "Ru2": "9 Nb (4 at 2.73, 4 at 2.81 and 1 at 3.27 Å) and 5 Ru (1 at 3.06 and 4 at 3.21 Å)"}, "lowest_mixture_of_other_formulas": [{"formula": "Nb2Ru", "space_group": "P-3m1", "share_of_atoms": 0.6, "formation_energy_eV_per_atom": -0.275, "structure_is_from": "OQMD"}, {"formula": "NbRu", "space_group": "Immm", "share_of_atoms": 0.4, "formation_energy_eV_per_atom": -0.309, "structure_is_by_analogy": true}], "energy_above_that_mixture_meV_per_atom": 74}, "measured": ["Measured on Nb0.6Ru0.4 (phase not stated): band gap 0 eV (a metal, no gap)."], "notes_on_the_results": {"notes": ["Another structure of this formula, one built by analogy with a form of Nb₃Os₂, in space group Cmm2, lies 34 meV per atom below the crystal. That structure has a formation energy of −0.249 eV per atom and 16.3 Å³ per atom, and is listed with 30 atoms in its primitive cell. On its own mesh of k-points, that structure's gap is zero in r²SCAN.", "The relaxed crystal is itself among the listed phases, one built by analogy with a form of Ta₃Ru₂.", "The magnetic order is undecided, since the lowest states are too close to rank with confidence. DFT often gives a metal weak moments that the real one lacks, so this one's may not be real."]}, "run_times": {"relaxation_and_ground_state": ["The learned potential PET-MAD, first guess at the structure, which DFT may not use (10 atoms): 16 s on 4 vCPUs (AMD EPYC).", "r²SCAN single point, 6 runs (10 atoms): from 8 s (256 k-points, light settings) to 32 s (512 k-points, spin-polarised) on 4 vCPUs (Intel Xeon), summing to 1.7 min.", "r²SCAN single point, 6 runs (20 atoms, spin-polarised): from 17 s (128 k-points, light settings) to 48 s (256 k-points) on 16 vCPUs (Intel Xeon), summing to 3.5 min.", "r²SCAN relaxation (10 atoms, 256 k-points, spin-polarised, 6 steps): 22 s on 16 vCPUs (Intel Xeon).", "r²SCAN single point, 6 runs (spin-polarised, light settings): from 25 s (20 atoms, 128 k-points) to 5.8 min (40 atoms, 108 k-points) on 16 vCPUs (Intel Xeon), summing to 9.4 min.", "r²SCAN single point with band energies (20 atoms, 256 k-points, bands at 102 k-points, spin-polarised): 94 s on 16 vCPUs (Intel Xeon).", "Together these used 4.1 vCPU-hours."]}}